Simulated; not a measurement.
{"formula": "Ca5Sb4", "space_group": "Cmce", "property": "relaxed structure and formation energy", "method": {"name": "r²SCAN+rVV10", "program": "dft"}, "notes": ["A learned potential took the relaxation's first steps, and DFT finished it. No distortion of lower symmetry was looked for, except any that an order of spins or orbitals brings, so the crystal may be unstable against one.", "The values with spin–orbit coupling rest on a further run, with no atom moved. All the others leave it out.", "The hull is built from a list of measured and predicted phases of these elements, in the same method. Most of those were relaxed by a learned potential and then loosely by DFT, which in a few left the potential's cell as it was.", "A label such as Ca1 counts that element's sites, in the structure's order.", "The formation energy is relative to fcc Ca and rhombohedral Sb."], "caution": "Some of these results are doubtful; see the notes after them.", "values": {"formation_energy_eV_per_atom": -1.19, "energy_above_hull_meV_per_atom": 0, "cohesive_energy_eV_per_atom": 3.66, "band_gap_eV": 0.0, "states_at_fermi_level_per_eV_per_atom": 0.05, "unenhanced_sommerfeld_coefficient_mJ_per_K2_per_mol_of_atoms": 0.13, "density_g_per_cm3": 4.19, "volume_Å3_per_atom": 30.24, "magnetic_order": "none", "formation_energy_with_spin_orbit_eV_per_atom": -1.191, "band_gap_with_spin_orbit_eV": 0.0, "states_at_fermi_level_with_spin_orbit_per_eV_per_atom": 0.06, "dimensions_of_bonding": 3, "is_polar": false, "nearest_neighbours_Å": {"Sb–Sb": 2.87, "Ca–Sb": 3.15}, "neighbours": {"Ca1": "6 Sb (2 at 3.21 and 4 at 3.25 Å) and 8 Ca (4 at 3.85 and 4 at 3.88 Å)", "Ca2": "6 Sb at 3.15 to 3.39 Å and 4 Ca at 3.64 to 3.88 Å", "Sb1": "7 Ca at 3.15 to 3.21 Å", "Sb2": "1 Sb at 2.87 Å and 8 Ca at 3.25 to 3.39 Å"}, "lowest_mixture_of_other_formulas": [{"formula": "Ca4Sb3", "space_group": "Pbam", "share_of_atoms": 0.778, "formation_energy_eV_per_atom": -1.21, "structure_is_by_analogy": true}, {"formula": "CaSb", "space_group": "P-62m", "share_of_atoms": 0.222, "formation_energy_eV_per_atom": -1.09, "structure_is_by_analogy": true}], "energy_above_that_mixture_meV_per_atom": -7}, "structure": {"cell": {"a": 16.176, "b": 8.197, "c": 8.212}, "sites": [["Ca", "4a", 0, 0, 0], ["Ca", "16g", 0.1462, 0.1684, 0.3351], ["Sb", "8d", 0.1987, 0, 0], ["Sb", "8f", 0, 0.1234, 0.6236]], "relaxed_in": "r²SCAN+rVV10", "before_relaxation": {"source": "a guess, made by putting other elements into another crystal's structure, and relaxing or resizing it with learned potentials", "space_group": "Pnma", "cell": {"a": 8.225, "b": 16.222, "c": 8.25}, "sites": [["Ca", "4c", 0.2477, 0.25, 0.0008], ["Ca", "8d", 0.0766, 0.104, 0.6679], ["Ca", "8d", 0.0841, 0.6058, 0.8353], ["Sb", "4c", 0.1236, 0.25, 0.3771], ["Sb", "4c", 0.3713, 0.25, 0.6258], ["Sb", "8d", 0.2479, 0.0504, 0.003]]}}, "notes_on_the_results": {"notes": ["The states at the Fermi level are averaged over about 0.1 eV. Its bands overlap so little that this average may be what gives it most of them, so they and the Sommerfeld coefficient are only rough.", "The crystal's relaxation began in space group Pnma with 36 atoms in the primitive cell, and ended within 0.03 Å of the higher symmetry of space group Cmce.", "Another structure of this formula, one built by analogy with a form of Ba₅Sb₄, in space group Pnma, is level with the crystal, and has nearly the same volume.", "The relaxed crystal is itself among the listed phases, one built by analogy with a form of Ba₅Sb₄.", "No moments survive from a start with parallel spins.", "Any gap is under 0.05 eV, as the valence and conduction bands touch or nearly do.", "With spin–orbit coupling any gap is at most 0.04 eV.", "Its bands, in r²SCAN+rVV10, touch or overlap only slightly, and that functional can close a real gap."], "on_the_method": {"known_error": "On compounds with a large volume per atom in our tests, it missed measured formation enthalpies by 0.06 eV per atom and volumes by 1.7% on average. Its competing phases and elements may have used any of our builds. Put on one zero, their energies agreed within 0.13 meV per atom in nine of ten, but about one magnetic run in fifty ended in another state."}}, "run_times": {"relaxation_and_ground_state": ["The learned potential PET-MAD, first guess at the structure, which DFT may not use (36 atoms): 17 s on 4 vCPUs (AMD EPYC).", "r²SCAN+rVV10 single point, 6 runs: from 6 s (18 atoms, 3×3×3 k-mesh, spin-polarised, light settings) to 42 s (36 atoms, 36 k-points, spin-polarised, light settings) on 16 vCPUs, summing to 88 s.", "r²SCAN+rVV10 single point (18 atoms, 3×3×3 k-mesh, light settings): 21 s on 4 vCPUs (Intel Xeon).", "r²SCAN+rVV10 relaxation, 3 runs: from 11 s (18 atoms, 36 k-points, 2 steps) to 47 s (36 atoms, 48 k-points, 7 steps) on 16 vCPUs, summing to 85 s.", "r²SCAN+rVV10 single point with band energies, 3 runs (18 atoms, 48 k-points): from 8 s (bands at 23 k-points) to 14 s (bands at 65 k-points) on 16 vCPUs, summing to 31 s.", "r²SCAN+rVV10 single point with density of states (18 atoms, 36 k-points, 288-point k-mesh for the density of states): 22 s on 16 vCPUs (AMD EPYC).", "r²SCAN+rVV10+SOC single point with density of states (18 atoms, 36 k-points, 288-point k-mesh for the density of states): 5.4 min on 16 vCPUs (AMD EPYC).", "r²SCAN+rVV10+SOC single point with band energies (18 atoms, 36 k-points, bands at 12 k-points): 25 s on 16 vCPUs (AMD EPYC).", "Together these used 2.6 vCPU-hours."]}}